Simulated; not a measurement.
{"formula": "MnMoO4", "space_group": "P2/c", "property": "magnetocrystalline anisotropy and orbital moments", "method": {"name": "r²SCAN with spin–orbit coupling, in the projected form, by second variation", "program": "dft", "known_error": "On insulators with first-row d³ or high-spin d⁵ ions in our tests, it missed the measured anisotropy by up to 0.35 meV per magnetic atom. On eight of those in the DFT code, second variation missed by up to 0.13 meV, which was half of that crystal's measured value, and gave the wrong sign for one with a tiny anisotropy. r²SCAN has no unique form for spins that can tilt. On 60 random magnets with small cells, in the DFT code but with older PAW data and coarser k-meshes, the spin–orbit part in its multicollinear form, which we trust less, differed from the projected form's by a median of 21%, and had the other sign for 6. In the projected form, second variation came within 10% of self-consistent runs for 56 of the 58 of those that had both."}, "notes": ["Spin–orbit coupling is added to the collinear state by second variation. In r²SCAN the spin moments within atomic spheres are Mn ±4.04 μB. This calculation leaves out the U, so its moments and gap differ from the ground state's. Without spin–orbit coupling, and on a rough k-mesh, the gap is about 1.5 eV.", "The anisotropy is for 0 K, and includes the dipolar energy.", "The remaining notes are on the crystal's structure and ground state.", "In our tests on oxides of divalent Mn or Ni, the gap in r²SCAN with a U was mostly too narrow, by up to 1.8 eV.", "r²SCAN+U can choose the wrong magnetic order, or give one to a crystal that really has none."], "caution": "Some of these results are doubtful; see the notes after them.", "values": {"anisotropy_constant_MJ_per_m3": 0.017, "anisotropy_energy_meV_per_magnetic_atom": 0.0073, "easy_axis": "b", "hard_axis": "[1 0 −0.14]", "direction_is_clear_of_the_known_error": false}, "structure": {"cell": {"a": 4.804, "b": 5.764, "c": 4.959, "beta": 90.62}, "sites": [["Mn", "2e", 0, 0.1868, 0.25], ["Mo", "2f", 0.5, 0.6864, 0.25], ["O", "4g", 0.2481, 0.1242, 0.6015], ["O", "4g", 0.2874, 0.3967, 0.0542]], "relaxed_in": "r²SCAN+U (U = 1.7 eV on Mn and 2.7 eV on Mo)", "starting_structure": "a calculated one from the Materials Project"}, "ground_state": {"method": "r²SCAN+U", "program": "dft", "energy_above_hull_meV_per_atom": 0, "magnetic_order": "antiferromagnetic"}, "notes_on_the_results": {"notes": ["In the calculated order, spins are parallel out to 4.38 Å, and opposed in all of the Mn–Mn pairs at 4.80 Å and in none at 4.96 Å. The real crystal's pattern can be another.", "The easiest direction comes out as b. Spins along [0.16 0 1] cost 0.0073 meV per magnetic atom more, and along [1 0 −0.14], the hardest, 0.1365. The barrier between the first two is K = 0.0170 MJ/m³, to within about 0.0004 from the k-points and their smearing. K is less than semilocal functionals usually miss by in an insulator, so which direction is easier isn't settled.", "In meV per magnetic atom, the energy along [0.16 0 1] less that along b is made of +0.0159 from spin–orbit coupling in second variation and −0.0087 from the dipolar fields between the atoms (without a sample's shape). Half the change in each element's spin–orbit energy is Mn +0.0040, Mo +0.0137, O −0.0022. That splits what two elements cause together equally between them, and would add up to the first part if second order were exact.", "Orbital moments projected on orthogonalised (Löwdin) atomic orbitals are all under 0.002 μB.", "The dipolar part is summed over the spin density of the run without spin–orbit coupling. It leaves out each atom's field on itself, taking an atom to be all the points that lie nearest to it. With touching spheres as the atoms, it would be −0.0038 meV per magnetic atom, in place of −0.0087.", "In its projected form, r²SCAN sees the spin density only along the direction that is being tested, so a tilt of the spins away from that direction has no exchange field.", "The finest k-mesh has 288 points, with a smearing of 0.05 eV. The directions are compared by their free energies at that smearing. The PAW data and the cutoff, of 594 eV, are the defaults of the DFT code."]}, "run_times": {"this_property": ["r²SCAN single point (24 atoms, 36 k-points, spin-polarised): 35 s on 4 vCPUs (Intel Xeon).", "NumPy and SciPy, dipolar sum over the spin density: 29 s on 4 vCPUs (Intel Xeon).", "r²SCAN single point with force-theorem magnetic anisotropy, continued from the converged state (24 atoms, 36 k-points, 288-point k-mesh for the non-self-consistent bands, spin-polarised): 5.8 min on 4 vCPUs (Intel Xeon).", "Together these used 28 vCPU-minutes."]}}